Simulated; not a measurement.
{"formula": "AgBi2InS5", "space_group": "Cmc2_1", "property": "band gap under pressure", "method": {"name": "r²SCAN, from cells of slightly less and more volume with the shape and atoms relaxed, at 0 K", "program": "dft", "known_error": "In our tests of r²SCAN on nine mostly stiff crystals without moments, the gap's dE/d ln V was on average 1.0 eV from the measured one and its dE/dP 7 meV per GPa, though a soft crystal's error per GPa can be many times that."}, "notes": ["The slopes leave out spin–orbit coupling, which can change them.", "The remaining notes are on the crystal's structure and ground state.", "r²SCAN puts Cu's and Ag's filled d levels too high, so such a compound's gap is typically 0.6 to 1.1 eV too narrow, and can close.", "With spin–orbit coupling a gap in r²SCAN is usually too narrow, so it needn't be nearer the real one than the gap without."], "caution": "Some of these results are doubtful; see the notes after them.", "structure": {"cell": {"a": 3.923, "b": 17.691, "c": 12.714}, "sites": [["Ag", "4a", 0, 0.0124, 0], ["Bi", "4a", 0, 0.347, 0.2778], ["Bi", "4a", 0, 0.4047, 0.7338], ["In", "4a", 0, 0.2937, 0.9828], ["S", "4a", 0, 0.0033, 0.6972], ["S", "4a", 0, 0.1453, 0.924], ["S", "4a", 0, 0.2064, 0.329], ["S", "4a", 0, 0.2192, 0.6136], ["S", "4a", 0, 0.4347, 0.9328]], "relaxed_in": "r²SCAN", "starting_structure": "a calculated one from the Alexandria database"}, "values": {"gap_slope_with_pressure_meV_per_GPa": null, "gap_slope_with_log_volume_eV": null, "least_direct_gap_slope_with_log_volume_eV": null, "hydrostatic_bulk_modulus_GPa": 37.5}, "ground_state": {"method": "r²SCAN", "program": "dft", "energy_above_hull_meV_per_atom": 46, "band_gap_eV": 1.31, "band_gap_with_spin_orbit_eV": 0.98, "magnetic_order": "none"}, "notes_on_the_results": {"notes": ["With 2% less and more volume (steps of 0.02 in ln V), and the shape and atoms relaxed, the pressure changes by +0.80 and −0.70 GPa, which is a bulk modulus of 37.5 GPa. Each 1% of volume changes a by 0.12%, b by 0.51% and c by 0.37%.", "The r²SCAN gap changes by −7 meV when squeezed and by −2 meV when stretched. Those make no single slope. The squeezed side alone gives a dE/d ln V of 0.33 eV and the stretched side −0.10, and neither counts as a result.", "The least direct gap changes by +2 meV when squeezed and by −11 meV when stretched. Those make no single slope. The squeezed side alone gives a dE/d ln V of −0.12 eV and the stretched side −0.53, and neither counts as a result."]}, "run_times": {"this_property": ["r²SCAN relaxation in a fixed cell, 6 runs (18 atoms, 120 k-points): from 29 s (4 steps) to 43 s (7 steps) on 16 vCPUs (AMD EPYC), summing to 3.5 min.", "r²SCAN single point with band energies, 3 runs (18 atoms, 24 k-points, bands at 56 k-points): 23 to 31 s each on 16 vCPUs (AMD EPYC), summing to 79 s.", "Together these used 77 vCPU-minutes."]}}